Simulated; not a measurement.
{"formula": "Bi2CuPdO6", "space_group": "P2_1/c", "property": "magnetic ordering temperature, exchange couplings and magnons", "method": {"name": "r²SCAN+U (U = 3 eV on Cu) fit to collinear orders' energies, with a classical Monte Carlo", "program": "The DFT code and UppASD 6.0.2", "known_error": "Our tests had too few crystals with such spins to give its error."}, "notes": ["These values belong to the calculated collinear order, which may well not be the real one, and another order would have others.", "The couplings are from the energies of collinear orders, with the relaxed crystal held. 17 runs were made, in cells of up to 40 atoms. The k-meshes have 36 to 72 points.", "Without a U, this fit gave KCuF₃ five times its measured temperature, so with spins on Cu its temperatures may be far too high.", "The model leaves out anisotropy, which can hold a collinear order against a small gain.", "The Curie–Weiss temperature is much rougher than an ordering temperature, and can have the wrong sign where couplings compete.", "A coupling's neighbours are the number of such pairs that an atom of its first site has, on average.", "With the same couplings, quantum spins S would have mean-field and Curie–Weiss temperatures (S + 1)/S times as large as these classical ones.", "With a U the couplings and magnons may still be too strong. Classical spins order too low, which can hide that in the temperature.", "The values leave out spin–orbit coupling.", "The remaining notes are on the crystal's structure and ground state.", "In our tests on ten oxides and oxychlorides of divalent Cu, the gap in r²SCAN with a U missed measured ones by 0.4 eV on average, and was from 1.0 too narrow to 0.4 too wide.", "r²SCAN+U can choose the wrong magnetic order, or give one to a crystal that really has none.", "Where Cu is beyond divalent, the gap and the moments can be false: r²SCAN with a U gave both to LaCuO₃, whose films are paramagnetic metals (Wang et al., arXiv:2504.07369, 2025)."], "caution": "Some of these results are doubtful; see the notes after them.", "values": {"neel_temperature_K": null, "mean_field_temperature_K": null, "curie_weiss_temperature_K": -42, "model_keeps_the_order": false, "magnon_bandwidth_meV": null, "mean_spins_with_what_they_induce_μB": {"Cu": 1.0}, "chief_couplings": [{"pair": "Cu–Cu", "distance_Å": 5.38, "neighbours": 2, "spins": "opposed", "J_meV": -3.09}, {"pair": "Cu–Cu", "distance_Å": 5.51, "neighbours": 2, "spins": "opposed", "J_meV": -1.37}, {"pair": "Cu–Cu", "distance_Å": 5.74, "neighbours": 4, "spins": "half opposed", "J_meV": -0.3}, {"pair": "Cu–Cu", "distance_Å": 5.76, "neighbours": 4, "spins": "half opposed", "J_meV": -0.02}, {"pair": "Cu–Cu", "distance_Å": 7.7, "neighbours": 2, "spins": "parallel", "J_meV": -0.32}, {"pair": "Cu–Cu", "distance_Å": 8.55, "neighbours": 2, "spins": "parallel", "J_meV": -0.05}]}, "structure": {"cell": {"a": 5.384, "b": 5.51, "c": 10.125, "beta": 122.42}, "sites": [["Bi", "4e", 0.2128, 0.0586, 0.7194], ["Cu", "2a", 0, 0, 0], ["Pd", "2d", 0.5, 0, 0.5], ["O", "4e", 0.1667, 0.1893, 0.4872], ["O", "4e", 0.216, 0.715, 0.4328], ["O", "4e", 0.3655, 0.0481, 0.2751]], "relaxed_in": "r²SCAN+U (U = 3 eV on Cu)", "starting_structure": "a calculated one from the Alexandria database"}, "ground_state": {"method": "r²SCAN+U", "program": "dft", "energy_above_hull_meV_per_atom": 63, "magnetic_order": "antiferromagnetic"}, "notes_on_the_results": {"notes": ["They are fitted to E = −Σ J e·e over pairs of unit vectors, so a positive J favours parallel spins. There are 6 couplings, out to 8.5 Å, which take in those of longer bonds. The fit has no separate term for one bond within that reach, at 7.70 Å, so its coupling is either missing or taken in by others. The fit misses the energies by 0.04 meV per spin, where those energies span 9.7 meV per spin.", "All of one atom's couplings add up to: Cu +8.20 meV. In such a sum each counts as positive where it favours this order. In the model, parallel spins lie 9.6 meV per spin above this order, with the structure held.", "Cooled in UppASD, the model ends in a spiral or canted state, 0.13 meV per spin below this order. That gain is 3.1% of the cooled state's energy. In that state the Cu–Cu pairs at 5.74 Å that are parallel in this order have a mean cosine of −0.14, and the Cu–Cu pairs at 5.74 Å that are opposed in this order have a mean cosine of −0.14.", "In a classical Monte Carlo (UppASD) the cooled state orders at 16 K, against 32 K in mean field. Since that state isn't the collinear order that was calculated, neither of its temperatures is given as a value.", "The remaining notes are on the crystal's structure and ground state.", "The ground state's band edges weren't searched for again with spin–orbit coupling, so its gap with that may be too wide."]}, "run_times": {"this_property": ["r²SCAN+U single point, 17 runs (spin-polarised): from 14 s (20 atoms, 72 k-points) to 80 s (40 atoms, 36 k-points) on 16 vCPUs, summing to 12 min.", "UppASD, classical Heisenberg Monte Carlo temperature scan with the model's ground state (4 spins and 32 couplings per cell, supercells of some thousands of spins): 2.2 min on 16 vCPUs (AMD EPYC).", "Together these used 3.7 vCPU-hours."]}}